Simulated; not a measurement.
{"formula": "AlTiO3", "space_group": "P1", "property": "Raman spectrum", "method": {"name": "harmonic modes at Γ, from force constants by displacements in r²SCAN+U", "program": "The DFT code, with our own scripts for the modes and their symmetries", "known_error": "In our tests on 11 magnets with a gap, ten of them with a U, half of 62 measured Raman lines were met within 1.2%, and nine in ten within 3.8%."}, "notes": ["Only a few kinds of bond are examined in naming a mode's motion, so it may also stretch others.", "Scattering by magnons is left out.", "The remaining notes are on the crystal's structure and ground state.", "The crystal's structure is within 0.1 Å of space group P-1.", "r²SCAN+U can choose the wrong magnetic order, or give one to a crystal that really has none.", "A U can give moments to a compound with one d electron that really has none, as it does the metal SrVO₃, and VO₂, whose ions really pair.", "With a U, an order of the d orbitals can distort a crystal far more than it really does."], "structure": {"cell": {"a": 4.926, "b": 4.933, "c": 5.328, "alpha": 63.46, "beta": 63.83, "gamma": 60.2}, "sites": [["Al", "1a", 0, 0, 0], ["Al", "1a", 0.3038, 0.3044, 0.0909], ["Ti", "1a", 0.5147, 0.5011, 0.4851], ["Ti", "1a", 0.7854, 0.8113, 0.6061], ["O", "1a", 0.1069, 0.7061, 0.8117], ["O", "1a", 0.2078, 0.5893, 0.2889], ["O", "1a", 0.3817, 0.0916, 0.8098], ["O", "1a", 0.6009, 0.9258, 0.2712], ["O", "1a", 0.7113, 0.3762, 0.8073], ["O", "1a", 0.9366, 0.199, 0.2771]], "relaxed_in": "r²SCAN+U (U = 1.4 eV on Ti)", "starting_structure": "a calculated one from the Alexandria database"}, "values": {"lines_allowed_by_symmetry": 27, "strongest_line_cm-1": null, "strongest_line_percent_of_area": null, "strongest_line_efficiency_1e-9_per_cm_per_sr": null, "total_efficiency_1e-9_per_cm_per_sr": null, "lines": [{"frequency_cm-1": 235, "symmetry": "A", "kinetic_energy_and_motion": "Ti 82%"}, {"frequency_cm-1": 269, "symmetry": "A", "kinetic_energy_and_motion": "Ti 75%, O 19%"}, {"frequency_cm-1": 296, "symmetry": "A", "kinetic_energy_and_motion": "Ti 52%, O 31%, Al 17%"}, {"frequency_cm-1": 304, "symmetry": "A", "kinetic_energy_and_motion": "O 61%, Ti 27%"}, {"frequency_cm-1": 318, "symmetry": "A", "kinetic_energy_and_motion": "Ti 52%, O 30%, Al 19%"}, {"frequency_cm-1": 330, "symmetry": "A", "kinetic_energy_and_motion": "O 50%, Ti 36%"}, {"frequency_cm-1": 333, "symmetry": "A", "kinetic_energy_and_motion": "O 72%, Ti 25%"}, {"frequency_cm-1": 355, "symmetry": "A", "kinetic_energy_and_motion": "O 47%, Al 33%, Ti 20%"}, {"frequency_cm-1": 361, "symmetry": "A", "kinetic_energy_and_motion": "O 41%, Al 38%, Ti 22%"}, {"frequency_cm-1": 378, "symmetry": "A", "kinetic_energy_and_motion": "O 58%, Al 35%"}, {"frequency_cm-1": 394, "symmetry": "A", "kinetic_energy_and_motion": "O 50%, Al 43%"}, {"frequency_cm-1": 409, "symmetry": "A", "kinetic_energy_and_motion": "O 73%, Al 25%"}, {"frequency_cm-1": 418, "symmetry": "A", "kinetic_energy_and_motion": "O 73%, Al 24%"}, {"frequency_cm-1": 451, "symmetry": "A", "kinetic_energy_and_motion": "O 96%"}, {"frequency_cm-1": 474, "symmetry": "A", "kinetic_energy_and_motion": "O 72%, Al 25%; stretches Al–O and Ti–O"}, {"frequency_cm-1": 484, "symmetry": "A", "kinetic_energy_and_motion": "O 64%, Al 31%; stretches Ti–O and Al–O"}, {"frequency_cm-1": 493, "symmetry": "A", "kinetic_energy_and_motion": "O 68%, Al 26%; stretches Ti–O and Al–O"}, {"frequency_cm-1": 506, "symmetry": "A", "kinetic_energy_and_motion": "Al 48%, O 44%"}, {"frequency_cm-1": 521, "symmetry": "A", "kinetic_energy_and_motion": "Al 51%, O 39%; stretches Al–O"}, {"frequency_cm-1": 534, "symmetry": "A", "kinetic_energy_and_motion": "Al 41%, O 36%, Ti 24%"}, {"frequency_cm-1": 568, "symmetry": "A", "kinetic_energy_and_motion": "O 94%; stretches Al–O and Ti–O"}, {"frequency_cm-1": 581, "symmetry": "A", "kinetic_energy_and_motion": "O 89%; stretches Al–O"}, {"frequency_cm-1": 597, "symmetry": "A", "kinetic_energy_and_motion": "O 87%; stretches Al–O and Ti–O"}, {"frequency_cm-1": 635, "symmetry": "A", "kinetic_energy_and_motion": "O 96%; stretches Al–O and Ti–O"}, {"frequency_cm-1": 669, "symmetry": "A", "kinetic_energy_and_motion": "O 96%; stretches Ti–O and Al–O"}, {"frequency_cm-1": 671, "symmetry": "A", "kinetic_energy_and_motion": "O 95%; stretches Ti–O and Al–O"}, {"frequency_cm-1": 731, "symmetry": "A", "kinetic_energy_and_motion": "O 98%; stretches Ti–O and Al–O"}], "optical_modes_by_where_symmetry_allows_them": {"Raman and infrared": "27A"}}, "ground_state": {"method": "r²SCAN+U", "program": "dft", "energy_above_hull_meV_per_atom": 33, "magnetic_order": "antiferromagnetic"}, "notes_on_the_results": {"notes": ["The lines' areas aren't calculated. The DFT code gives a magnet's only in a GGA, and in PBEsol without a U this one has no gap, or almost none.", "A separate calculation of its harmonic spectrum, by frozen waves, found no imaginary mode at its own wavevectors.", "The remaining notes are on the crystal's structure and ground state.", "The crystal's relaxation began in space group R-3 with 10 atoms in the primitive cell, and didn't keep that symmetry."]}, "run_times": {"this_property": ["r²SCAN+U finite-difference Γ-point phonons with their ground state (20 atoms, 140 k-points, spin-polarised): 86 min on 16 vCPUs (AMD EPYC).", "PBEsol single point (20 atoms, 60 k-points, spin-polarised): 26 s on 4 vCPUs (AMD EPYC).", "Together these used 23 vCPU-hours."]}}